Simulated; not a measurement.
{"formula": "Ba6Bi2PSe", "space_group": "P2_1/c", "property": "Bader charges", "method": {"name": "r²SCAN+rVV10, with Bader's analysis of the density", "program": "our DFT code", "known_error": "In our tests on over 100 crystals, our DFT code's and VASP's mean charges of an element differed by 0.01 e in the median, and by about 0.3 e at most, in perchlorates, where our DFT code's match a calculation with all the electrons."}, "notes": ["Sites are numbered by element in the order of the structure's list, and are given only where an element's atoms differ by 0.05 e or more.", "A Bader charge is not an oxidation state: in a salt it's usually smaller, and in an alloy it also counts how the atoms share the space.", "Our own script averages the atoms' charges, and gives any maximum of the density on a bond between two like atoms of a non-metal or metalloid to those atoms.", "Electrons between the atoms, as in an electride, count as an atom's unless the density has a maximum there.", "The values leave out spin–orbit coupling."], "caution": "The crystal's structure or ground state is in some doubt; see the notes after the results.", "values": {"mean_charges_e": {"Ba": 1.22, "Bi": -1.94, "P": -1.94, "Se": -1.52}, "charges_of_unlike_sites_e": {"Ba1": 1.19, "Ba2": 1.24, "Ba3": 1.23}, "mean_basin_volumes_Å3": {"Ba": 34.8, "Bi": 68.5, "P": 42.7, "Se": 43.0}}, "structure": {"cell": {"a": 7.963, "b": 9.158, "c": 14.237, "beta": 123.79}, "sites": [["Ba", "4e", 0.1185, 0.046, 0.2458], ["Ba", "4e", 0.2337, 0.6962, 0.0622], ["Ba", "4e", 0.3838, 0.1839, 0.0637], ["Bi", "4e", 0.2943, 0.0971, 0.748], ["P", "2a", 0, 0, 0], ["Se", "2d", 0.5, 0, 0.5]], "relaxed_in": "r²SCAN+rVV10", "starting_structure": "a calculated one from the Alexandria database"}, "ground_state": {"method": "r²SCAN+rVV10", "program": "our DFT code", "energy_above_hull_meV_per_atom": 67, "magnetic_order": "ferromagnetic", "kind_of_order_is_decided_in_this_method": false}, "notes_on_the_results": {"notes": ["The remaining notes are on the crystal's structure and ground state.", "DFT often gives a metal weak moments that the real one lacks, so this one's may not be real."]}, "run_times": {"this_property": ["Our DFT code, r²SCAN+rVV10 single point with Bader charges (20 atoms, 120 k-points, spin-polarised): 2.6 min on 16 vCPUs (AMD EPYC)."]}}